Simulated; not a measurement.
{"formula": "Ca3Pt8Bi", "space_group": "R3m", "property": "relaxed structure and formation energy", "method": {"name": "r²SCAN", "program": "dft", "known_error": "On alloys and other crystals with few anions or none in our tests, it missed measured formation enthalpies by 0.05 eV per atom and volumes by 1.5% on average. Its competing phases and elements may have used any of our builds. Put on one zero, their energies agreed within 0.13 meV per atom in nine of ten, but about one magnetic run in fifty ended in another state."}, "notes": ["A learned potential took the relaxation's first steps, and DFT finished it. No distortion of lower symmetry was looked for, except any that an order of spins or orbitals brings, so the crystal may be unstable against one.", "The values with spin–orbit coupling rest on a further run, with no atom moved. All the others leave it out. In our tests on four compounds of Pb, formation energies lay 0.12 eV per atom below measured enthalpies on average without the coupling, and 0.03 below with it.", "The hull is built from a list of measured and predicted phases of these elements, in the same method. Most of those were relaxed by a learned potential and then loosely by DFT, which in a few left the potential's cell as it was.", "In our tests the cohesive energies of 22 transition metals missed by 0.4 eV per atom on average, and a compound carries its elements' errors in proportion.", "Without spin–orbit coupling, which lowers free atoms of Tl, Pb, Bi and Po, the cohesive energy is too high.", "The states at the Fermi level are averaged over about 0.1 eV.", "A label such as Ca1 counts that element's sites, in the structure's order.", "The formation energy is relative to fcc Ca, fcc Pt and rhombohedral Bi.", "Our list of phases has no other structure of this formula, so none was compared."], "structure": {"cell": {"a": 5.423, "c": 26.603}, "sites": [["Ca", "3a", 0, 0, 0], ["Ca", "3a", 0, 0, 0.1278], ["Ca", "3a", 0, 0, 0.5079], ["Pt", "3a", 0, 0, 0.3133], ["Pt", "3a", 0, 0, 0.8144], ["Pt", "9b", 0.1652, 0.8348, 0.3995], ["Pt", "9b", 0.1666, 0.8334, 0.8963], ["Bi", "3a", 0, 0, 0.6382]], "relaxed_in": "r²SCAN", "before_relaxation": {"source": "a calculated one from the Alexandria database", "space_group": "R3m", "cell": {"a": 5.477, "c": 26.641}, "sites": [["Ca", "3a", 0, 0, 0], ["Ca", "3a", 0, 0, 0.1268], ["Ca", "3a", 0, 0, 0.5054], ["Pt", "3a", 0, 0, 0.3132], ["Pt", "3a", 0, 0, 0.8136], ["Pt", "9b", 0.1656, 0.8344, 0.398], ["Pt", "9b", 0.1665, 0.8335, 0.8961], ["Bi", "3a", 0, 0, 0.6336]]}}, "values": {"formation_energy_eV_per_atom": -0.798, "energy_above_hull_meV_per_atom": 35, "cohesive_energy_eV_per_atom": 5.3, "band_gap_eV": 0.0, "states_at_fermi_level_per_eV_per_atom": 0.53, "unenhanced_sommerfeld_coefficient_mJ_per_K2_per_mol_of_atoms": 1.26, "density_g_per_cm3": 13.89, "volume_Å3_per_atom": 18.82, "magnetic_order": "none", "formation_energy_with_spin_orbit_eV_per_atom": -0.757, "band_gap_with_spin_orbit_eV": 0.0, "states_at_fermi_level_with_spin_orbit_per_eV_per_atom": 0.53, "dimensions_of_bonding": 3, "is_polar": true, "nearest_neighbours_Å": {"Pt–Pt": 2.68, "Pt–Bi": 2.97, "Ca–Pt": 3.08}, "neighbours": {"Ca1": "12 Pt (3 at 3.17, 3 at 3.18 and 6 at 3.23 Å), 3 Bi at 3.22 Å and 1 Ca at 3.40 Å", "Ca2": "12 Pt (3 at 3.13, 6 at 3.17 and 3 at 3.18 Å) and 4 Ca (3 at 3.37 and 1 at 3.40 Å)", "Ca3": "12 Pt (6 at 3.08, 3 at 3.21 and 3 at 3.27 Å), 3 Ca at 3.37 Å and 1 Bi at 3.47 Å", "Pt1": "6 Pt (3 at 2.72 and 3 at 2.77 Å), 3 Bi at 3.14 Å and 3 Ca at 3.18 Å [icosahedron]", "Pt2": "6 Pt at 2.68 Å and 6 Ca (3 at 3.18 and 3 at 3.21 Å) [icosahedron]", "Pt3": "6 Pt at 2.68 to 2.77 Å, 1 Bi at 2.97 Å and 5 Ca (2 at 3.17, 2 at 3.23 and 1 at 3.27 Å) [icosahedron]", "Pt4": "6 Pt (1 at 2.68, 4 at 2.71 and 1 at 2.72 Å), 4 Ca (2 at 3.08, 1 at 3.13 and 1 at 3.17 Å) and 2 Bi at 3.37 Å [icosahedron]", "Bi": "12 Pt (3 at 2.97, 3 at 3.14 and 6 at 3.37 Å) and 4 Ca (3 at 3.22 and 1 at 3.47 Å)"}, "lowest_mixture_of_other_formulas": [{"formula": "CaPt2", "space_group": "Fd-3m", "share_of_atoms": 0.5, "formation_energy_eV_per_atom": -1.024, "structure_is_from": "the Materials Project"}, {"formula": "CaPt3", "space_group": "R-3m", "share_of_atoms": 0.333, "formation_energy_eV_per_atom": -0.824, "structure_is_by_analogy": true}, {"formula": "PtBi", "space_group": "P6_3/mmc", "share_of_atoms": 0.167, "formation_energy_eV_per_atom": -0.277, "structure_is_from": "the Materials Project"}], "energy_above_that_mixture_meV_per_atom": 35}, "notes_on_the_results": {"notes": ["No lower state came from starting with parallel spins."]}, "run_times": {"relaxation_and_ground_state": ["The learned potential PET-MAD, first guess at the structure, which DFT may not use (12 atoms): 14 s on 4 vCPUs (AMD EPYC).", "r²SCAN single point, 5 runs (12 atoms): from 16 s (196 k-points, light settings) to 35 s (196 k-points, spin-polarised, light settings) on 4 vCPUs (AMD EPYC), summing to 2.3 min.", "r²SCAN relaxation, 2 runs (12 atoms): 18 s (196 k-points, 7 steps) and 18 s (500 k-points, 4 steps) on 16 vCPUs (AMD EPYC).", "r²SCAN single point with band energies (12 atoms, 242 k-points, bands at 98 k-points): 17 s on 16 vCPUs (AMD EPYC).", "r²SCAN single point with density of states (12 atoms, 108 k-points, 864-point k-mesh for the density of states): 16 s on 16 vCPUs (AMD EPYC).", "r²SCAN+SOC single point with density of states (12 atoms, 108 k-points, 864-point k-mesh for the density of states): 40 s on 16 vCPUs (AMD EPYC).", "Together these used 39 vCPU-minutes."]}}